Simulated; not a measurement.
{"formula": "Cu3ZnSi", "space_group": "R-3m", "property": "optical response and colour of a metal", "method": {"name": "r²SCAN", "program": "dft", "known_error": "In our tests on 21 metals, its reflectance near 633 nm missed the measured one by 4 percentage points in the median, but by 19 to 28 in copper, TiN and AuAl₂, and in an earlier test by 38 in VN."}, "notes": ["The spectrum is that of independent particles, without local fields or spin–orbit coupling. The free electrons' damping isn't calculated, but taken as 0.1 eV. The transitions between bands are smeared by 0.1 eV, and their lifetimes, which would smooth peaks and dips, are left out.", "A reflectance is a flat surface's at normal incidence, and the colour is that of its mirror reflection in daylight. They and ε are means over polarisations. The film is free-standing and has that mean ε, and the sunlight is AM1.5G. The sphere is far smaller than the wavelength, and a value for a range is a mean over photon energy.", "r²SCAN puts the filled d bands of Cu too high, so any transitions from them begin too low, in a true metal by some tenths of an eV.", "The lowest plasmon is taken as the first energy at which ε₁ rises through zero with an ε₂ under 2, or under 5 if that zero is sharp. The strongest peak of energy loss can lie far higher. Over 8 eV ε₁ often grazes zero, so the plasmon can be many eV wide, and another zero could have counted. Its energy hasn't been tested against measurement."], "structure": {"cell": {"a": 5.065, "c": 17.951}, "sites": [["Cu", "18h", 0.1645, 0.8355, 0.4384], ["Zn", "6c", 0, 0, 0.1126], ["Si", "6c", 0, 0, 0.3314]], "relaxed_in": "r²SCAN", "starting_structure": "a calculated one from the Alexandria database"}, "values": {"unscreened_plasma_energy_of_free_electrons_eV": 4.68, "least_unscreened_plasma_energy_over_polarisations_eV": 4.36, "polarisation_of_plasmon_and_onset": "none, as they are those of the mean ε", "lowest_plasmon_eV": 14.66, "interband_onset_eV": null, "reflectance_percent": {"450 nm": 63, "550 nm": 67, "633 nm": 74, "650 nm": 75}, "permittivity_at_633_nm": {"ε1": -19, "ε2": 21}, "interband_ε2": {"0.5 eV": 68, "0.75 eV": 49, "1 eV": 47, "1.25 eV": 63, "1.5 eV": 57, "2 eV": 20, "3 eV": 11, "5 eV": 6.5}, "plasmonic_quality_−ε1/ε2_at_633_nm": 0.88, "colour_CIELAB": {"L*": 86, "a*": 3, "b*": 5, "C*": 6}, "sunlight_absorbed_by_an_opaque_piece_percent": 30, "daylight_through_a_10_nm_film_percent": 22, "width_of_hyperbolic_range_eV": 0.0, "absorption_of_a_small_sphere_in_water_um2_per_um3": {"400 to 700 nm": 16, "700 to 1350 nm": 2.4}, "mean_interband_ε2_from_800_to_2500_nm": 56}, "ground_state": {"method": "r²SCAN", "program": "dft", "energy_above_hull_meV_per_atom": 77, "magnetic_order": "none"}, "notes_on_the_results": {"notes": ["The free electrons' plasma energy is 4.68 eV (4.8 across c and 4.4 along c). The mean ε₁ first rises through zero at 0.80 eV, but with an ε₂ of 52 that is too damped to count as a plasmon. The lowest zero that is sharp, or has little loss, is the plasmon at 14.66 eV.", "Up to 8 eV, the mean ε₂ of the transitions between bands has local peaks of 70 at 0.5 eV and 71 at 1.4 eV. It is already over 1 at 0.3 eV, the lowest energy that is looked at, so no onset is given. A clear window, in which it stays under 1 just above the plasmon, is looked for only where the plasmon lies under 5 eV.", "The absorption of a small sphere of it in water has no strong, clear peak between 0.5 and 5 eV, but rises to 79 μm² per μm³ by 5 eV. The sphere's plasmon needs ε₁ near −3.5 and a small ε₂.", "From 0.55 eV to 0.94 eV, ε₁ is negative for one polarisation and positive for another, and that is the widest of several such stretches. But to count as hyperbolic it has to be larger in size than ε₂ in both, and no such range is 0.05 eV wide. Within that stretch it comes nearest at 0.72 eV, where ε is −18 + 54i across c and 17 + 57i along c."]}, "run_times": {"this_property": ["r²SCAN single point with independent-particle optics (10 atoms, 675 k-points, 118 bands, k·p interpolation between the k-points): 1.7 min on 4 vCPUs (AMD EPYC)."]}}